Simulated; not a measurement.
{"formula": "Ba2Zn2As2O", "space_group": "P6_3/mmc", "property": "spin–orbit splittings at the band edges", "method": {"name": "r²SCAN with spin–orbit coupling", "program": "dft", "known_error": "In our tests on 11 semiconductors with no atom heavier than tellurium, r²SCAN's split-off energies were typically 5% under the measured ones (in Carrier and Wei, arXiv:cond-mat/0403409), while its gaps are usually too narrow, and its spin splittings have had only one test against measurement (Sakano et al., arXiv:1205.3005)."}, "notes": ["The bands, and so the gap, were made self-consistent with spin–orbit coupling, with no atom moved.", "The crystal has an inversion, which with time reversal keeps every level twofold, so no band's spins are split.", "The remaining notes are on the crystal's structure and ground state.", "The gap of an oxide of Zn, Cd, In or tetravalent Sn in r²SCAN is often half the real one."], "caution": "Some of these results are doubtful; see the notes after them.", "values": {"r²SCAN_gap_without_the_coupling_eV": 0.86, "r²SCAN_gap_with_the_coupling_eV": 0.77, "valence_top_at": "Γ", "conduction_bottom_at": "Γ", "valence_spin_splitting_meV": 0, "valence_spin_splitting_coefficient_α_eV_Å": 0, "conduction_spin_splitting_meV": 0, "conduction_spin_splitting_coefficient_α_eV_Å": 0}, "structure": {"cell": {"a": 4.395, "c": 19.473}, "sites": [["Ba", "2a", 0, 0, 0], ["Ba", "2b", 0, 0, 0.25], ["Zn", "4f", "1/3", "2/3", 0.1437], ["As", "4f", "1/3", "2/3", 0.6113], ["O", "2c", "1/3", "2/3", 0.25]], "relaxed_in": "r²SCAN", "starting_structure": "a calculated one from the Open Quantum Materials Database"}, "ground_state": {"method": "r²SCAN", "program": "dft", "energy_above_hull_meV_per_atom": 0, "magnetic_order": "none"}, "notes_on_the_results": {"notes": ["Without the coupling, the valence edge at Γ has three levels within 88 meV. With it, the second pair of levels there lies 54 meV lower than the first, and the third 225 meV lower. The closest fit to one threefold level has a split-off energy of 182 meV. That doesn't count as a value, since without the coupling another level lies only 133 meV beyond them, and may be among those pairs.", "Without the coupling, the conduction edge isn't a threefold level that lies clear of the other bands, so it gets no split-off energy."]}, "run_times": {"this_property": ["r²SCAN+SOC single point with band energies (14 atoms, 72 k-points, with a search for the band edges over many further k-points): 19 s on 16 vCPUs (AMD EPYC)."]}}